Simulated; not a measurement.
{"formula": "Cu3(PO4)2", "space_group": "P2_1/c", "property": "magnetic ground state among collinear orders", "method": {"name": "r²SCAN", "program": "dft", "known_error": "On insulators without a U in our tests, it told rightly whether a magnet has a net moment or is an antiferromagnet in 124 of 135, missed measured ordered moments by 0.4 μB on average, and gave an order to 9 of 22 that really have none. Its competing phases and elements may have used any of our builds. Put on one zero, their energies agreed within 0.13 meV per atom in nine of ten, but about one magnetic run in fifty ended in another state."}, "notes": ["The moments are spins alone, and a site's is that within a sphere whose radius is about 0.4 of its atom's shortest bond.", "A label such as Cu1 counts that element's sites, in the structure's order."], "caution": "Some of these results are doubtful; see the notes after them.", "values": {"magnetic_order": "ferrimagnetic", "kind_of_order_is_decided_in_this_method": false, "net_moment_μB_per_formula_unit": 1.0, "magnetisation_T": 0.085, "site_moments_μB": {"Cu1": 0.7, "Cu2": [0.7, -0.7], "O1": [0.09, 0.01], "O2": [0.1, 0.02], "O3": [0.07, -0.07], "O4": [0.06, -0.06]}, "list_of_orders": [{"order": "the ground state's order (spins opposed in half of the Cu1–Cu2 pairs at 2.80 Å, none of the Cu2–Cu2 pairs at 3.23 Å and none of the Cu1–Cu1 pairs at 4.96 Å)", "energy_meV_per_magnetic_atom": -6.1}, {"order": "spins opposed in half of the Cu1–Cu2 pairs at 2.80 Å, none of the Cu2–Cu2 pairs at 3.23 Å and all of the Cu1–Cu1 pairs at 4.96 Å", "energy_meV_per_magnetic_atom": -6.1}, {"order": "spins opposed in all of the Cu1–Cu2 pairs at 2.80 Å, none of the Cu2–Cu2 pairs at 3.23 Å and none of the Cu1–Cu1 pairs at 4.96 Å", "energy_meV_per_magnetic_atom": -5.4}, {"order": "parallel spins", "energy_meV_per_magnetic_atom": 0}]}, "structure": {"cell": {"a": 6.003, "b": 7.537, "c": 6.432, "beta": 109.51}, "sites": [["Cu", "2a", 0, 0, 0], ["Cu", "4e", 0.271, 0.234, 0.3928], ["P", "4e", 0.2598, 0.6157, 0.1555], ["O", "4e", 0.0521, 0.746, 0.5877], ["O", "4e", 0.2257, 0.0048, 0.8408], ["O", "4e", 0.2536, 0.5104, 0.9537], ["O", "4e", 0.4949, 0.7154, 0.2508]], "relaxed_in": "r²SCAN", "starting_structure": "a calculated one from the Alexandria database"}, "ground_state": {"method": "r²SCAN", "program": "dft", "energy_above_hull_meV_per_atom": 34}, "notes_on_the_results": {"notes": ["By their coarse meshes of k-points, the list's energies can be several meV off.", "The crystal lies 34 meV per atom above another structure of this formula, one from the Materials Project in space group P-1.", "The magnetic order is undecided, since the lowest states are too close to rank with confidence. One of them has opposed spins and no net moment, and the values are for another. Spins are opposed in half of the Cu1–Cu2 pairs at 2.81 Å and in half at 3.07 Å.", "This is the lowest state found from 19 collinear starts. The list's distances and energies, per Cu, are from rougher runs with fewer k-points, on the structure relaxed from parallel spins. With the two compared states relaxed and with the full k-points, this state lies 6.7 meV per Cu below parallel spins. The list leaves out further states, from −4.5 up.", "Without a U, the gap in r²SCAN of a compound with moments on an open d shell can be several times too narrow."]}}